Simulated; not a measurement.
{"formula": "LiVFeSi", "space_group": "F-43m", "property": "effective masses", "method": {"name": "r²SCAN without spin–orbit coupling or phonons, as the bare bands' conductivity masses, averaged over each edge's carriers at 300 K", "program": "The DFT code and BoltzTraP2 26.3.1", "known_error": "We have no test on the edges of a gap that may lie between d levels, whose masses depend strongly on the functional."}, "notes": ["The distance to the next band is the least at one k-point, among the states within 0.1 eV of the edge.", "The remaining notes are on the crystal's structure and ground state.", "r²SCAN puts the magnetic metals Cr, Fe and Co too low in energy beside many of their compounds, so one that has been made can seem unstable, most of all where that element is among its competing phases.", "In an intermetallic compound, boride, carbide or silicide of a transition metal, the gap in r²SCAN can be too wide as well as too narrow."], "caution": "Some of these results are doubtful; see the notes after them.", "values": {"electron_mass_mₑ": 0.63, "electron_density_of_states_mass_mₑ": 1.3, "effective_density_of_conduction_states_at_300_K_per_cm3": 3.5e+19, "conduction_bottom_at": "X", "distance_to_the_next_conduction_band_eV": 0.83, "hole_mass_mₑ": 0.99, "hole_density_of_states_mass_mₑ": 4.1, "effective_density_of_valence_states_at_300_K_per_cm3": 2.1e+20, "valence_top_at": "L", "distance_to_the_next_valence_band_eV": 0.0}, "structure": {"cell": {"a": 5.582}, "sites": [["Li", "4a", 0, 0, 0], ["V", "4c", 0.25, 0.25, 0.25], ["Fe", "4b", 0.5, 0.5, 0.5], ["Si", "4d", 0.75, 0.75, 0.75]], "relaxed_in": "r²SCAN", "starting_structure": "a calculated one from the Open Quantum Materials Database"}, "ground_state": {"method": "r²SCAN", "program": "dft", "energy_above_hull_meV_per_atom": 47, "magnetic_order": "none"}, "notes_on_the_results": {"notes": ["Two bands meet at the valence top, to within 5 meV.", "The gap of these bands, 0.58 eV, is well under HSE06's with spin–orbit coupling, 1.17, but HSE06 can overstate the gaps of such compounds, so either may be the nearer."]}, "run_times": {"this_property": ["r²SCAN single point with band energies, 6 runs (4 atoms, 8×8×8 k-mesh): from 6 s (bands at 56 k-points) to 10 s (bands at 320 k-points) on 4 vCPUs (Intel Xeon), summing to 45 s.", "BoltzTraP2, band interpolation and Boltzmann transport (4 atoms, 3 bands, 448 irreducible k-points): 41 s on 4 vCPUs (Intel Xeon).", "Together these used 5.7 vCPU-minutes."]}}